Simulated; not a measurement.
{"formula": "Ba2MgWO6", "space_group": "Fm-3m", "property": "relaxed structure and ground state", "method": {"name": "r²SCAN", "program": "dft", "spin_orbit_shift_from": {"band gap": "r²SCAN+SOC", "formation energy": "r²SCAN+SOC"}, "in_general": "The crystal is relaxed with density functional theory in a plane-wave PAW code, using r²SCAN, a meta-GGA functional, with spin. DFT starts from a learned potential's guess (PET-MAD or PET-OMat) where that lies near the starting structure, and from the starting structure too where the guess goes far. A few collinear magnetic orders are tried wherever a moment survives, and the relaxation keeps the starting symmetry unless such an order lowers it. All this is at 0 K, for perfectly ordered crystals, without zero-point energy, spin–orbit coupling, a Hubbard U or long-range dispersion forces."}, "values": {"volume_Å3_per_atom": 13.35, "density_g_per_cm3": 7.2, "formation_energy_eV_per_atom": -3.009, "cohesive_energy_eV_per_atom": 6.09, "band_gap_eV": 3.33, "least_direct_gap_eV": 3.38, "formation_energy_with_spin_orbit_eV_per_atom": -3.004, "band_gap_with_spin_orbit_eV": 3.3, "magnetic_order": "none"}, "structure": {"cell": {"a": 8.113}, "sites": [["Ba", "8c", 0.25, 0.25, 0.25], ["Mg", "4a", 0, 0, 0], ["W", "4b", 0.5, 0.5, 0.5], ["O", "24e", 0.262, 0, 0]], "relaxed_in": "r²SCAN", "starting_structure": "a measured one from the Crystallography Open Database", "before_relaxation": {"space_group": "Fm-3m", "cell": {"a": 8.108}, "sites": [["Ba", "8c", 0.25, 0.25, 0.25], ["Mg", "4a", 0, 0, 0], ["W", "4b", 0.5, 0.5, 0.5], ["O", "24e", 0.262, 0, 0]]}}, "measured": ["Measured at an unlisted temperature: a = 8.108 Å (Day et al., Journal of Solid State Chemistry, 2011; COD 1563080). The relaxed volume is 0.2% larger. In the measured cell, the relaxed fractional coordinates put every atom within 0.01 Å of its measured place."], "notes_on_the_results": {"notes": ["Relaxed Ba₂MgWO₆: space group Fm-3m, 10 atoms in the primitive cell, 13.35 Å³ per atom, 7.20 g/cm³", "Neighbours: Ba has 12 O at 2.87 Å [BaO₁₂ cuboctahedron]. Mg has 6 O at 2.13 Å [MgO₆ octahedron]. W has 6 O at 1.93 Å [WO₆ octahedron]. O has 1 W at 1.93 Å, 1 Mg at 2.13 Å and 4 Ba at 2.87 Å. The shortest Ba–Mg distance is 3.51 Å and Ba–W 3.51 Å.", "Formation energy: −3.009 eV per atom, from bcc Ba (space group Im-3m), hcp Mg (space group P6_3/mmc), bcc W (space group Im-3m) and O₂ molecules.", "Magnetism: no moments survive from a start with parallel spins.", "Band gap (r²SCAN): 3.33 eV, indirect, from Γ to X. The least direct gap is 3.38 eV, at X.", "Band gap in r²SCAN, with spin–orbit coupling: 3.30 eV, against 3.33 eV without it. With it the least direct gap is 3.36 eV.", "In r²SCAN the coupling raises the formation energy by 0.005 eV per atom, to −3.004."]}, "run_times": {"this_calculation": ["r²SCAN single point, 3 runs (10 atoms): from 3 s (4×4×4 k-mesh) to 9 s (4×4×4 k-mesh, spin-polarised) on 4 vCPUs (AMD EPYC), summing to 16 s.", "r²SCAN relaxation (10 atoms, 4×4×4 k-mesh, 4 steps): 9 s on 4 vCPUs (AMD EPYC).", "r²SCAN single point with band energies, 3 runs (10 atoms, 4×4×4 k-mesh): from 3 s (bands at 12 k-points) to 5 s (bands at 33 k-points) on 4 vCPUs (AMD EPYC), summing to 11 s.", "r²SCAN+SOC single point with band energies (10 atoms, 4×4×4 k-mesh, bands at 8 k-points): 16 s on 4 vCPUs (AMD EPYC).", "Together these used 3.5 vCPU-minutes."]}}